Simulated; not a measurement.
{"formula": "La3Ga3Al8", "space_group": "Immm", "property": "plasma frequency and Fermi velocity", "method": {"name": "r²SCAN", "program": "The DFT code and BoltzTraP2 26.3.1", "known_error": "In our tests on 28 metals, its plasma frequencies missed the measured ones by 13% in the median and were mostly too high, most of all in the magnets Fe and FeSn, at 1.7 and 2.6 times the measured."}, "notes": ["BoltzTraP2 interpolated the bands from 5940 irreducible k-points. The sums over the Fermi surface are at 300 K, without spin–orbit coupling. The plasma frequency is Drude's, unscreened. All electrons are taken to have one mean free path λ, which isn't calculated. Correlations that make electrons heavier are left out."], "structure": {"cell": {"a": 4.472, "b": 10.188, "c": 12.922}, "sites": [["La", "2a", 0, 0, 0], ["La", "4i", 0, 0, 0.3216], ["Ga", "2d", 0.5, 0, 0.5], ["Ga", "4h", 0, 0.2222, 0.5], ["Al", "8l", 0, 0.2699, 0.14], ["Al", "8l", 0, 0.3695, 0.3346]], "relaxed_in": "r²SCAN", "starting_structure": "a calculated one from the Alexandria database"}, "values": {"plasma_frequency_eV": 3.99, "rms_fermi_velocity_1e5_m_per_s": 6.68, "resistivity_times_mean_free_path_1e-16_ohm_m2": 22.2, "lowest_plasma_frequency_eV": 3.59, "highest_plasma_frequency_eV": 4.24, "resistivity_times_mean_free_path_along_best_axis_1e-16_ohm_m2": 20.2, "resistivity_times_mean_free_path_along_worst_axis_1e-16_ohm_m2": 26.0}, "ground_state": {"method": "r²SCAN", "program": "dft", "energy_above_hull_meV_per_atom": 64, "magnetic_order": "none"}, "notes_on_the_results": {"notes": ["The plasma frequency is 4.24 eV along c, 4.10 along a and 3.59 along b, with a root mean square of 3.99. On their own k-mesh, these sums have 0.29 states per eV and atom at the Fermi level.", "The resistivity times λ is 20.2 × 10⁻¹⁶ Ω m² along a, 21.2 along c and 26.0 along b, with a harmonic mean of 22.2."]}, "run_times": {"this_property": ["r²SCAN single point with band energies, 15 runs (14 atoms, 160 k-points): from 13 s (bands at 120 k-points) to 80 s (bands at 1,485 k-points) on 16 vCPUs (AMD EPYC), summing to 8.6 min.", "BoltzTraP2, band interpolation and Boltzmann transport, 5 runs (14 atoms): from 4 s (6 bands, 54 irreducible k-points) to 28 s (7 bands, 2,236 irreducible k-points) on 4 vCPUs (AMD EPYC), summing to 48 s.", "BoltzTraP2, band interpolation and Boltzmann transport (14 atoms, 7 bands, 5,940 irreducible k-points): 4.1 min on 32 vCPUs (AMD EPYC).", "Together these used 4.5 vCPU-hours."]}}